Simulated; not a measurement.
{"material": "P-6m2 MoC(10-10) on C2/m NbAs₂(20-1)", "family": "joints between two conductors", "design": {"substrate": "NbAs2", "film": "MoC", "fit": 1}, "method": "One abrupt interface between two stoichiometric slabs in vacuum, at 0 K, with the film strained to the substrate. Indices are on the axes of each space group's standard setting. Each crystal was relaxed beforehand in r²SCAN+rVV10 in VASP. The learned potential PET-MAD ranked its faces and endings, and with D3 chose the arrangement, and but for magnetic metals and some other magnets set the film's thinning and inner displacements and each slab's far face, which DFT holds as they are. r²SCAN+rVV10 in our DFT code (PAW, 480 eV, dipole correction) relaxed up to 6 Å on each side of the interface, and the same atoms of each slab alone, for up to three pairs of endings. The values are those of the pair with the highest work of separation less the cost of its two cuts, which is the potential's less what the bare slabs gain in DFT.", "check_against_measurements": {"summary": "The works were compared with published values for 30 pairs. The 6 pairs of solid elements, whose values rest on estimated surface energies, were 0.27 J/m² off (root mean square), but the 24 of a metal on a carbide, nitride or boride, mostly measured as liquid drops and then raised by 28% (the median by which the solid metals' calculated surface energies exceed their liquids' measured surface tensions), were 1.3 J/m² too high on average, and their differences hardly beat predicting none (1.15 against 1.26 J/m²). The work functions of 41 faces, nearly all of elements, were 0.31 eV off, and 0.11 eV too low on average. Works between other compounds, and the distance, are unchecked. About a fifth of the library was added after this comparison: most of its magnets, ordered alloys and semimetals, every crystal of over 24 atoms, and those with Pr, Nd or a noble gas.", "properties": {"work of separation": {"bar": "missed, with an error in a change of 1.18 J/m², against a bar of 0.45 and 1.44 for predicting no change", "least_change_taken_as_resolved": "1.45 J/m²"}, "contact potential": {"bar": "missed, with an error in a change of 0.41 eV, against a bar of 0.30 and 0.82 for predicting no change", "least_change_taken_as_resolved": "0.45 eV"}}}, "warnings": ["Nothing tests how far the two crystals would react in time, or whether this interface could be grown. Other faces, endings or oxygen contents can give very different values."], "caution": "Some of these results are doubtful; see the notes after them.", "substrate": {"formula": "NbAs2", "space_group": "C2/m", "lattice_lengths_A": [9.362, 3.405, 7.82], "face": "(20-1)", "cells_in_the_ending": 1, "outer_planes_before_relaxing": "As₂, Nb at 0.8 Å, Nb at 1.9 Å, As₂ at 2.6 Å", "on_the_relaxed_bare_face": "each element's outermost atom lies at a depth of 0.0 Å for As and 0.8 Å for Nb", "bare_work_function_eV": 5.05}, "film": {"formula": "MoC", "space_group": "P-6m2", "lattice_lengths_A": [2.909, 2.909, 2.82], "face": "(10-10)", "cells_in_the_ending": 1, "outer_planes_before_relaxing": "C, Mo at 0.8 Å, C at 2.5 Å", "on_the_relaxed_bare_face": "each element's outermost atom lies at a depth of 0.0 Å for C and 0.7 Å for Mo", "note": "The lattice lengths are the unstrained crystal's, and the bare levels the strained film's.", "bare_work_function_eV": 5.6}, "fit": "9 cells of MoC(10-10) on 3 of NbAs₂(20-1), with [1-219] along [132], in 70.1 Å² and 144 atoms; the film is strained by −0.1% and −5.0% in the plane and +1.4% along its normal", "values": {"work_of_separation_J_per_m2": 2.68, "shortest_distance_across_A": 1.91, "contact_potential_eV": 0.55}, "standard_errors": {}, "definitions": {"work_of_separation_J_per_m2": "The energy to part the interface into two relaxed slabs, with the film still strained.", "shortest_distance_across_A": "The shortest distance between an atom of the substrate and one of the film.", "contact_potential_eV": "The film's work function less the substrate's, on the bare faces that join."}, "search": ["the learned potential PET-MAD, with D3's dispersion, relaxed 32 placings, and has a work of separation of 2.97 J/m² for this one", "NbAs₂ ends, before relaxing and in one cell of its face, in As₂, Nb at 0.8 Å, Nb at 1.9 Å, As₂ at 2.6 Å", "MoC ends, before relaxing and in one cell of its face, in C, Mo at 0.8 Å, C at 2.5 Å"], "other_endings": [], "bonding": "shortest distance across 1.91 Å (C–As, the film's atom first); contacts within 1.17 times their covalent radii and 0.7 Å of both atoms' shortest: C–As 8.6 per nm² at 1.91–2.01 Å, C–Nb 4.3 per nm² at 2.30–2.37 Å", "structure": {"cell_A": [[-5.107, -6.859, 0.0], [5.107, -6.859, 0.0], [0.0, 0.0, 38.4]], "symbols": "As As Nb Nb As As As As Nb Nb As As As As Nb Nb As As As As Nb Nb As As As As Nb Nb As As As As Nb Nb As As As As Nb Nb As As As As Nb Nb As As As As Nb Nb As As Mo C Mo C Mo C Mo C Mo C Mo C Mo C Mo C Mo C Mo C Mo C Mo C Mo C Mo C Mo C Mo C Mo C Mo C Mo C Mo C Mo C Mo C Mo C Mo C Mo C Mo C Mo C Mo C Mo C Mo C Mo C Mo C Mo C Mo C Mo C Mo C Mo C Mo C Mo C Mo C Mo C Mo C Mo C Mo C Mo C", "substrate_atoms": 54, "positions_from_the_learned_potential_A": [[3.41, -7.53, 6.95], [-1.7, -4.48, 7.14], [0.0, -2.57, 7.74], [-1.7, -6.58, 8.83], [-0.0, -4.62, 9.4], [3.41, -8.58, 9.65], [0.0, -0.01, 11.54], [0.0, -3.94, 11.76], [3.4, -8.84, 12.36], [-0.0, -6.01, 13.46], [-1.7, -4.05, 14.06], [-0.0, -1.13, 14.25], [0.02, -6.25, 16.22], [-1.7, -3.39, 16.36], [0.03, -1.42, 16.91], [-1.71, -5.42, 18.16], [0.03, -3.5, 18.63], [3.51, -7.61, 18.81], [-3.4, -7.53, 6.95], [1.71, -4.48, 7.14], [-1.7, -9.43, 7.74], [1.7, -6.58, 8.83], [3.4, -4.62, 9.4], [-3.4, -8.58, 9.65], [-1.7, -6.87, 11.54], [-1.7, -10.8, 11.76], [-3.4, -8.84, 12.36], [3.4, -6.01, 13.46], [1.7, -4.05, 14.06], [-1.7, -7.98, 14.26], [3.42, -6.26, 16.25], [1.72, -3.42, 16.42], [-1.74, -8.22, 16.93], [1.73, -5.48, 18.35], [-1.81, -10.13, 18.72], [-3.51, -7.29, 18.73], [0.0, -7.53, 6.95], [0.0, -11.34, 7.14], [1.7, -9.43, 7.74], [0.0, -13.44, 8.83], [-3.4, -4.62, 9.4], [0.0, -8.58, 9.65], [1.7, -6.87, 11.54], [1.7, -10.8, 11.76], [0.0, -8.84, 12.36], [-3.4, -6.01, 13.46], [-0.0, -10.91, 14.06], [1.7, -7.98, 14.25], [-3.43, -6.23, 16.2], [-0.03, -10.22, 16.38], [1.73, -8.25, 16.95], [-0.11, -12.19, 18.27], [1.67, -10.29, 18.63], [0.0, -7.47, 18.71], [0.28, -5.96, 31.45], [2.26, -6.34, 30.69], [1.13, -7.1, 28.98], [3.11, -7.49, 28.11], [0.28, -5.96, 26.43], [2.27, -6.34, 25.56], [1.13, -7.1, 23.88], [3.12, -7.48, 23.04], [1.97, -8.22, 21.39], [2.22, -6.32, 20.52], [-1.42, -3.68, 31.45], [0.56, -4.06, 30.69], [-0.57, -4.82, 28.98], [1.41, -5.2, 28.11], [-1.42, -3.67, 26.43], [0.56, -4.06, 25.56], [-0.57, -4.81, 23.86], [1.4, -5.2, 23.02], [0.27, -5.94, 21.3], [0.61, -4.04, 20.49], [1.98, -8.25, 31.45], [-1.14, -1.77, 30.69], [2.83, -9.39, 28.98], [-0.29, -2.91, 28.11], [1.98, -8.25, 26.43], [-1.14, -1.77, 25.56], [2.84, -9.39, 23.88], [-0.29, -2.91, 23.0], [-1.42, -3.68, 21.26], [-1.19, -1.71, 20.53], [2.55, -4.44, 31.45], [-0.57, -11.68, 30.69], [3.4, -5.58, 28.98], [0.28, -12.82, 28.11], [2.55, -4.44, 26.43], [-0.57, -11.68, 25.56], [3.4, -5.58, 23.89], [0.29, -12.82, 23.03], [4.26, -6.7, 21.35], [-0.52, -11.7, 20.51], [0.85, -2.15, 31.45], [-2.27, -9.39, 30.69], [1.7, -3.29, 28.98], [-1.42, -10.53, 28.11], [0.85, -2.15, 26.43], [-2.27, -9.39, 25.56], [1.7, -3.29, 23.88], [-1.42, -10.54, 23.04], [2.56, -4.47, 21.35], [-2.23, -9.43, 20.55], [4.25, -6.72, 31.45], [-3.98, -7.11, 30.69], [-0.0, -1.01, 28.98], [-3.13, -8.25, 28.11], [4.25, -6.72, 26.43], [-3.98, -7.11, 25.56], [-0.0, -1.01, 23.88], [-3.13, -8.26, 23.03], [0.85, -2.16, 21.35], [-3.95, -7.14, 20.6], [-1.99, -7.49, 31.45], [-0.0, -7.87, 30.69], [-1.14, -8.63, 28.98], [0.84, -9.01, 28.11], [-1.99, -7.48, 26.43], [-0.0, -7.87, 25.56], [-1.14, -8.63, 23.88], [0.85, -9.01, 23.04], [-0.29, -9.8, 21.36], [-0.01, -7.89, 20.58], [-3.69, -5.2, 31.45], [-1.71, -5.58, 30.69], [-2.84, -6.34, 28.98], [-0.86, -6.72, 28.11], [-3.69, -5.2, 26.43], [-1.71, -5.58, 25.56], [-2.84, -6.34, 23.88], [-0.86, -6.72, 23.02], [-1.98, -7.48, 21.35], [-1.73, -5.59, 20.46], [-0.29, -9.77, 31.45], [1.7, -10.15, 30.69], [0.56, -10.91, 28.98], [-2.56, -4.44, 28.11], [-0.29, -9.77, 26.43], [1.7, -10.15, 25.56], [0.57, -10.92, 23.88], [-2.55, -4.43, 23.0], [-3.68, -5.19, 21.33], [1.69, -10.11, 20.56]], "relaxed_positions_A": [[3.41, -7.53, 6.95], [-1.7, -4.48, 7.14], [0.0, -2.57, 7.74], [-1.7, -6.58, 8.83], [-0.0, -4.62, 9.4], [3.41, -8.58, 9.65], [0.0, -0.01, 11.54], [0.0, -3.94, 11.76], [3.4, -8.84, 12.36], [0.0, -6.01, 13.46], [-1.7, -4.05, 14.06], [0.0, -1.11, 14.27], [0.03, -6.27, 16.22], [-1.7, -3.41, 16.4], [0.04, -1.43, 16.94], [-1.71, -5.43, 18.2], [0.06, -3.52, 18.68], [3.51, -7.63, 18.84], [-3.4, -7.53, 6.95], [1.71, -4.48, 7.14], [-1.7, -9.43, 7.74], [1.7, -6.58, 8.83], [3.4, -4.62, 9.4], [-3.4, -8.58, 9.65], [-1.7, -6.87, 11.54], [-1.7, -10.8, 11.76], [-3.4, -8.84, 12.36], [3.4, -6.01, 13.46], [1.7, -4.05, 14.06], [-1.7, -7.97, 14.28], [3.42, -6.3, 16.25], [1.72, -3.43, 16.43], [-1.73, -8.24, 16.96], [1.72, -5.51, 18.37], [-1.85, -10.17, 18.78], [-3.51, -7.28, 18.76], [0.0, -7.53, 6.95], [0.0, -11.34, 7.14], [1.7, -9.43, 7.74], [0.0, -13.44, 8.83], [-3.4, -4.62, 9.4], [0.0, -8.58, 9.65], [1.7, -6.87, 11.54], [1.7, -10.8, 11.76], [0.0, -8.84, 12.36], [-3.4, -6.01, 13.46], [0.0, -10.91, 14.06], [1.7, -7.97, 14.27], [-3.42, -6.25, 16.19], [-0.05, -10.24, 16.4], [1.72, -8.28, 16.97], [-0.11, -12.19, 18.28], [1.67, -10.31, 18.68], [-0.01, -7.5, 18.75], [0.27, -5.98, 31.45], [2.25, -6.36, 30.68], [1.12, -7.12, 28.98], [3.1, -7.51, 28.11], [0.27, -5.98, 26.42], [2.25, -6.36, 25.56], [1.12, -7.12, 23.88], [3.1, -7.5, 23.03], [1.96, -8.23, 21.38], [2.2, -6.32, 20.54], [-1.43, -3.7, 31.45], [0.55, -4.08, 30.68], [-0.58, -4.84, 28.98], [1.4, -5.22, 28.11], [-1.44, -3.69, 26.42], [0.55, -4.08, 25.56], [-0.59, -4.84, 23.87], [1.39, -5.21, 23.01], [0.26, -5.96, 21.33], [0.57, -4.04, 20.55], [1.97, -8.27, 31.45], [-1.15, -1.79, 30.68], [2.82, -9.41, 28.98], [-0.3, -2.93, 28.11], [1.97, -8.27, 26.42], [-1.15, -1.79, 25.56], [2.82, -9.41, 23.87], [-0.31, -2.93, 23.0], [-1.44, -3.69, 21.29], [-1.22, -1.72, 20.57], [2.54, -4.46, 31.45], [-0.59, -11.7, 30.68], [3.39, -5.6, 28.98], [0.26, -12.84, 28.11], [2.54, -4.46, 26.42], [-0.58, -11.7, 25.56], [3.39, -5.6, 23.88], [0.28, -12.84, 23.01], [4.25, -6.72, 21.36], [-0.51, -11.74, 20.53], [0.84, -2.17, 31.45], [-2.29, -9.41, 30.68], [1.69, -3.31, 28.98], [-1.44, -10.55, 28.11], [0.83, -2.17, 26.42], [-2.29, -9.41, 25.56], [1.68, -3.31, 23.88], [-1.43, -10.56, 23.02], [2.54, -4.49, 21.36], [-2.24, -9.45, 20.58], [4.24, -6.74, 31.45], [-3.99, -7.13, 30.68], [-0.02, -1.03, 28.98], [-3.14, -8.27, 28.11], [4.24, -6.74, 26.42], [-3.99, -7.13, 25.56], [-0.02, -1.03, 23.88], [-3.13, -8.27, 23.02], [0.84, -2.19, 21.37], [-3.95, -7.18, 20.64], [-2.0, -7.51, 31.45], [-0.02, -7.89, 30.68], [-1.15, -8.65, 28.98], [0.83, -9.03, 28.11], [-2.0, -7.5, 26.42], [-0.02, -7.89, 25.56], [-1.15, -8.65, 23.88], [0.84, -9.03, 23.03], [-0.3, -9.81, 21.36], [-0.03, -7.91, 20.61], [-3.7, -5.22, 31.45], [-1.72, -5.6, 30.68], [-2.85, -6.36, 28.98], [-0.87, -6.74, 28.11], [-3.7, -5.22, 26.42], [-1.72, -5.6, 25.56], [-2.85, -6.36, 23.87], [-0.87, -6.74, 23.01], [-1.99, -7.5, 21.36], [-1.72, -5.59, 20.49], [-0.3, -9.79, 31.45], [1.68, -10.18, 30.68], [0.55, -10.93, 28.98], [-2.57, -4.46, 28.11], [-0.3, -9.79, 26.42], [1.69, -10.17, 25.56], [0.56, -10.94, 23.87], [-2.56, -4.45, 22.99], [-3.7, -5.22, 21.33], [1.68, -10.12, 20.6]], "largest_force_eV_per_A": 0.044}, "notes_on_the_results": {"warnings": ["NbAs₂ has few states at its Fermi level, which its faces, strain or doping can therefore move, and it's calculated without spin–orbit coupling."]}, "run_times": ["structure search with the learned potential PET-MAD and D3 (144 atoms): 231 s on 16 vCPUs (AMD EPYC).", "r²SCAN+rVV10 relaxation of a slab in our DFT code, 3 runs (54 to 144 atoms): 35 to 267 s each on 16 vCPUs (AMD EPYC).", "r²SCAN+rVV10 single point of a slab in our DFT code, 2 runs (90 to 144 atoms): 54 to 468 s each on 60 vCPUs (Intel Xeon).", "r²SCAN+rVV10 single point of a slab in our DFT code (54 atoms): 126 s on 16 vCPUs (AMD EPYC)."]}